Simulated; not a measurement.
{"formula": "Sc6O5", "space_group": "C2/m", "property": "electric field gradients and quadrupole couplings", "method": {"name": "r²SCAN", "program": "dft", "known_error": "In our tests on 74 crystals, 83 quadrupole couplings of various elements lay typically 10% from the measured ones, and within 25% four times in five, though small ones can be far off."}, "notes": ["The gradients are for atoms at rest. Vzz is the tensor's principal value of largest size. A coupling is the size of eQVzz/h, for the isotope's tabulated quadrupole moment Q (Stone, IAEA, INDC(NDS)-0833, 2021). A site's number counts its element's sites in the structure's order."], "caution": "Some of these results are doubtful; see the notes after them.", "values": {"sites": {"Sc1": {"Vzz_1e21_V_per_m2": -1.03, "asymmetry": 0.17, "Vzz_axis": "towards a neighbouring O", "isotope": "45Sc", "quadrupole_coupling_size_MHz": 5.46, "highest_NQR_line_MHz": 1.17}, "Sc2": {"Vzz_1e21_V_per_m2": -1.27, "asymmetry": 0.04, "Vzz_axis": "towards a neighbouring O", "isotope": "45Sc", "quadrupole_coupling_size_MHz": 6.76, "highest_NQR_line_MHz": 1.45}, "O1": {"Vzz_1e21_V_per_m2": -0.48, "asymmetry": 0.48, "isotope": "17O", "quadrupole_coupling_size_MHz": 0.3, "highest_NQR_line_MHz": 0.086}, "O2": {"Vzz_1e21_V_per_m2": 0.3, "asymmetry": 0.53, "isotope": "17O", "quadrupole_coupling_size_MHz": 0.188, "highest_NQR_line_MHz": 0.054}, "O3": {"Vzz_1e21_V_per_m2": 0.29, "asymmetry": 0.56, "isotope": "17O", "quadrupole_coupling_size_MHz": 0.182, "highest_NQR_line_MHz": 0.052}}}, "structure": {"cell": {"a": 5.47, "b": 9.451, "c": 5.458, "beta": 109.57}, "sites": [["Sc", "4i", 0.2468, 0, 0.754], ["Sc", "8j", 0.2477, 0.1693, 0.2479], ["O", "2a", 0, 0, 0], ["O", "4g", 0, 0.3333, 0], ["O", "4h", 0, 0.1655, 0.5]], "relaxed_in": "r²SCAN", "starting_structure": "a calculated one from the Alexandria database"}, "ground_state": {"method": "r²SCAN", "program": "dft", "energy_above_hull_meV_per_atom": 72, "magnetic_order": "none"}, "notes_on_the_results": {"notes": ["At O1, O2 and O3, a coarser mesh of k-points may change the gradient by up to a quarter, or by 0.04 × 10²¹ V/m² where it is small."]}, "run_times": {"this_property": ["r²SCAN single point with electric field gradients, 2 runs (11 atoms): 10 s (9×9×9 k-mesh) and 16 s (1,584 k-points) on 16 vCPUs (AMD EPYC)."]}}